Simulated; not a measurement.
{"formula": "BaBiBS4", "space_group": "C2/m", "property": "point defect", "of": {"defect": "N on S's site", "site": ["S", "8j", 0.1395, 0.2477, 0.5708]}, "method": {"name": "r²SCAN supercell at one k-point, searched from several starting structures in PBEsol, corrected for its size, and set against HSE06's band edges", "program": "VASP 6.6.1, with our DFT code for the band edges and the permittivity, and pydefect 0.10.1 for the correction", "known_error": "Twenty-four acceptors' levels were 0.26 eV from measured ones on average, and mostly too deep; formation energies were 0.5 eV off for Schottky and Frenkel pairs, nearly all in halides, and a like calculation of neutral oxygen vacancies was 0.8 eV off."}, "notes": ["N₂ is taken as no richer than at 1000 K and 1 bar, and all else is at 0 K.", "Only the nearest neighbours are listed, so longer bonds may be left out. In such a compound of Bi, HSE06's gap may be too wide as well as too narrow, and the levels' depths err with it. The edges' error also passes into the formation energies of charged states, and of those with a shallow or localised carrier.", "The remaining notes are on the crystal's structure and ground state.", "Without spin–orbit coupling, the gap in r²SCAN of a compound of Pb, Bi or Po can be far wider than the real one, as it is in PbTe and Bi₂Te₃.", "With spin–orbit coupling a gap in r²SCAN is usually too narrow, so it needn't be nearer the real one than the gap without."], "structure": {"cell": {"a": 15.173, "b": 6.269, "c": 7.676, "beta": 101.29}, "sites": [["Ba", "4i", 0.1805, 0, 0.1905], ["Bi", "4i", 0.4515, 0, 0.2419], ["B", "4i", 0.1041, 0, 0.656], ["S", "4i", 0.0348, 0, 0.82], ["S", "4i", 0.3397, 0, 0.9546], ["S", "8j", 0.1395, 0.2477, 0.5708]], "relaxed_in": "r²SCAN", "starting_structure": "a measured one from the Crystallography Open Database"}, "values": {"host_band_gap_eV": 2.79, "stable_charges": [1, -1], "further_charges_may_be_stable": true, "transition_levels": [{"charges": "+1/-1", "above_valence_band_eV": 0.84, "below_conduction_band_eV": 1.95}], "formation_energy_with_fermi_level_at_valence_band_top_eV": {"+1": 2.4, "0": 3.27, "-1": 4.07}, "formation_energy_with_fermi_level_in_mid_gap_eV": 2.68, "growth_for_these_energies": {"favours_the_defect": "most", "chemical_potentials_from_elements_at_0_K_eV": {"N": -1.27, "S": -0.01}, "in_equilibrium_with": ["solid BaBi₂S₄ from the Materials Project", "solid BN from the Materials Project", "solid Ba₂BS₆", "solid Ba₇B₄S₁₃ from the Materials Project"]}, "capture_of_a_carrier": {"charge_before": 0, "captures": "electron", "zero_phonon_line_eV": 1.98, "relaxation_energy_eV": 1.02, "mean_phonon_energy_meV": 47, "huang_rhys_factor": null, "classical_barrier_to_nonradiative_capture_eV": 0.23, "emission_peak_if_radiative_eV": 0.96, "emission_width_at_300_K_eV": 0.61}}, "ground_state": {"method": "r²SCAN", "program": "our DFT code", "energy_above_hull_meV_per_atom": 0, "magnetic_order": "none"}, "notes_on_the_results": {"notes": ["Charges from +1 to −1 were calculated, in a supercell of 56 atoms whose images lie 9.9 Å apart. There, at one mean-value k-point, away from Γ, VASP relaxed twelve defect structures with PBEsol, and then, with r²SCAN, the best at each charge that the defect held. A relaxation stops, often at its first step in the second functional, once it is predicted to gain under 4 meV more in the first or 8 meV in the second, and that gain is counted. One that runs out of steps may have up to 50 meV left. The size correction (after Kumagai and Oba) uses a static permittivity taken as 8 to over 200 by axis. In our DFT code's perturbation theory with r²SCAN a polar vibration is too near zero in frequency to fix the permittivity, and that vibration is taken as real and very soft. Of three sites it is on the one that is lowest at a charge of −1, by 0.12 and 1.99 eV in PBEsol. Its other charges were started only there, and on another site its levels may differ.", "Aligned by the mean electrostatic potential, HSE06's valence-band top lies 0.34 eV below r²SCAN's, and its conduction-band bottom 0.11 eV above r²SCAN's, whose gap is 2.34 eV with the supercell's settings. These values leave out spin–orbit coupling, which narrows the ground state's gap by 0.31 eV. Unless it is said below, a deep level stays put while those edges move, so its depth changes by that edge's shift.", "The level (+1/−1) takes more than one electron at once, but there the charge 0 lies 0.04 eV higher, so near that a negative U isn't shown.", "At a charge of −1, it has 1 B at 1.38 Å and 1 Bi at 2.18 Å, where S had 1 B at 1.81 Å and 1 Bi at 2.69 Å, and lies 0.6 Å off the site. At a charge of +1, it has 1 B at 1.34 Å and 1 Bi at 2.32 Å, where S had 1 B at 1.81 Å and 1 Bi at 2.69 Å, and lies 1.3 Å off the site.", "At a charge of 0 the defect can capture an electron from the conduction-band bottom, which frees 1.98 eV. The atoms then move, by 6.3 amu^½ Å in mass-weighted distance, and give 1.02 eV to phonons, so the emission peaks at 0.96 eV. Of that relaxation, 0.31 eV is the correction for the cell's size, mostly for the ions' polarisation beyond it. The motion and its forces are only those within the cell. By the forces that set off that motion, the phonons' mean energy is 47 meV, and so the Huang–Rhys factor is 22. That makes the band 0.52 eV wide at half its height in the cold, and 0.61 eV at 300 K. The two states' parabolas cross 0.23 eV up, which is the classical barrier to capture without light. Any error in HSE06's gap passes into these energies. This capture is at the level (0/−1), 0.80 eV above the valence-band top and 1.98 eV below the conduction-band bottom. That isn't among the levels above, since the state at a charge of 0 misses being stable by 0.04 eV where it comes nearest. In that state, with one unpaired electron and 66% of the atoms' spin on one N, it has 1 B at 1.40 Å and 1 Bi at 2.28 Å, where S had 1 B at 1.81 Å and 1 Bi at 2.69 Å, and lies 0.8 Å off the site. Stiff modes rule the phonons' mean energy, and far softer ones the atoms' motion, so that Huang–Rhys factor can't be trusted. The electron is taken from its band's edge, though by this method it first traps itself in this crystal, by 0.56 eV, which would lower the zero-phonon line by as much. In our tests in GaN, this method's emission peaks were 0.15 to 0.9 eV too low."]}, "run_times": {"this_property": ["Our DFT code, r²SCAN single point (14 atoms, 30 k-points): 9 s on 4 vCPUs (AMD EPYC).", "Our DFT code, HSE06 single point with band energies (14 atoms, 30 k-points, bands at 5 k-points): 3.0 min on 16 vCPUs (AMD EPYC).", "Our DFT code, r²SCAN single point with band energies (14 atoms, 64 k-points, bands at 4 k-points): 15 s on 4 vCPUs (AMD EPYC).", "Our DFT code, r²SCAN DFPT Γ-point phonons, permittivity and Born charges with their ground state (14 atoms, 48 k-points, further k-points of its own for the field's response): 59 s on 16 vCPUs (AMD EPYC).", "Our DFT code, r²SCAN DFPT Γ-point phonons with their ground state (14 atoms, 192 k-points): 82 s on 16 vCPUs (AMD EPYC).", "pydefect, finite-size charge corrections, 13 runs: 3 to 7 s each on 4 vCPUs (AMD EPYC), summing to 65 s.", "Its runs, timed or not, include those on the perfect crystal, and any on an element, but not those behind its hull of competing phases."]}}